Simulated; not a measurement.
{"formula": "Gd3OsAl3Ge2", "space_group": "P-62m", "property": "Mössbauer parameters", "of": {"nucleus": "189Os"}, "method": {"name": "r²SCAN", "program": "dft", "known_error": "These runs use the DFT code's usual PAW data, as the ground state did."}, "notes": ["The parameters are for atoms at rest. Velocities are for the γ ray of 36.2 keV. The coupling is eQVzz, for the ground level's tabulated quadrupole moment Q of +860 mb (Stone, IAEA, INDC(NDS)-0833, 2021).", "The hyperfine field rests on the calculated magnetic order, leaves out its orbital and dipolar parts, which can be as large, and isn't given as a value. It has hardly been tested at this nucleus, and may be several times off.", "The isomer shift is against a source of ¹⁸⁹Ir, from the density at the nucleus by a straight line that is fitted to the measured shifts of 5 sites. So few sites, none of them in an alloy, make the known error itself unsure, and three of them are complex ions, which we calculated in salts of our own choice. We haven't compared this nucleus's calculated couplings with measured ones.", "Spin–orbit coupling is left out, which can move the gradients at and beside Gd and Os. In our tests it moved some heavy elements' by next to nothing, and Bi's in Bi₂Se₃ by over half.", "The gradients are those of the magnetic state, whose order, uneven filling of the orbitals or slight distortion can give a site a gradient or an asymmetry that the structure's symmetry forbids.", "The remaining notes are on the crystal's structure and ground state.", "r²SCAN can choose the wrong magnetic order in a metal."], "values": {"sites": {"Os": {"isomer_shift_mm_per_s": -0.53, "quadrupole_coupling_mm_per_s": -5.99, "Vzz_1e21_V_per_m2": -8.41, "asymmetry": 0, "Vzz_axis": "along c", "contact_hyperfine_field_T": null}}}, "structure": {"cell": {"a": 7.01, "c": 4.279}, "sites": [["Gd", "3f", 0.4154, 0, 0], ["Os", "1a", 0, 0, 0], ["Al", "3g", 0.7771, 0, 0.5], ["Ge", "2d", "1/3", "2/3", 0.5]], "relaxed_in": "r²SCAN", "starting_structure": "a calculated one from the Open Quantum Materials Database"}, "ground_state": {"method": "r²SCAN", "program": "dft", "energy_above_hull_meV_per_atom": 0, "magnetic_order": "ferromagnetic"}, "notes_on_the_results": {"notes": ["At Os the calculation gives a contact hyperfine field of −32.1 T, counted as positive along the crystal's net spin moment.", "By Löwdin's projections in the DFT code, Os's d orbitals hold 7.22 electrons, and dxy + dx²−y² − (dxz + dyz)/2 − dz² is +0.05, with z along the axis of Vzz. These counts move charge from anions to cations, so they compare only between sites with like neighbours, and to about 0.03 electron. A positive imbalance makes Vzz more positive, but uneven p orbitals, which aren't counted, often outweigh it."]}, "run_times": {"this_property": ["r²SCAN single point with electric field gradients (9 atoms, 2,736 k-points, spin-polarised): 2.7 min on 16 vCPUs (Intel Xeon).", "r²SCAN single point with electric field gradients on a coarser k-mesh as a check (9 atoms, 1,215 k-points, spin-polarised): 2.0 min on 4 vCPUs (Intel Xeon).", "r²SCAN single point (9 atoms, 576 k-points, spin-polarised): 2.9 min on 4 vCPUs (Intel Xeon).", "Together these used 63 vCPU-minutes."]}}